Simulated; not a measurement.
{"formula": "CaAgSn", "space_group": "P-6m2", "property": "relaxed structure and formation energy", "method": {"name": "r²SCAN", "program": "dft", "known_error": "On alloys and other crystals with few anions or none in our tests, it missed measured formation enthalpies by 0.05 eV per atom and volumes by 1.5% on average. Its competing phases and elements may have used any of our builds. Put on one zero, their energies agreed within 0.13 meV per atom in nine of ten, but about one magnetic run in fifty ended in another state."}, "notes": ["A learned potential took the relaxation's first steps, and DFT finished it. No distortion of lower symmetry was looked for, except any that an order of spins or orbitals brings, so the crystal may be unstable against one.", "The values with spin–orbit coupling rest on a further run, with no atom moved. All the others leave it out.", "The hull is built from a list of measured and predicted phases of these elements, in the same method. Most of those were relaxed by a learned potential and then loosely by DFT, which in a few left the potential's cell as it was.", "In our tests the cohesive energies of 22 transition metals missed by 0.4 eV per atom on average, and a compound carries its elements' errors in proportion.", "The states at the Fermi level are averaged over about 0.1 eV.", "A label such as Ca1 counts that element's sites, in the structure's order.", "The formation energy is relative to fcc Ca, fcc Ag and grey Sn.", "r²SCAN puts grey tin, the reference for Sn, about 0.1 eV per atom too far below white tin, the metal (against the real difference in Mehl et al., arXiv:2010.07168). So a metal's formation energy can be about 0.1 eV too high for each Sn atom, as our fit to measured intermetallics also finds, with a wide scatter. That changes its energy above the hull only where elemental Sn is a competing phase."], "values": {"formation_energy_eV_per_atom": -0.564, "energy_above_hull_meV_per_atom": 0, "cohesive_energy_eV_per_atom": 3.3, "band_gap_eV": 0.0, "states_at_fermi_level_per_eV_per_atom": 0.23, "unenhanced_sommerfeld_coefficient_mJ_per_K2_per_mol_of_atoms": 0.53, "density_g_per_cm3": 6.01, "volume_Å3_per_atom": 24.56, "magnetic_order": "none", "formation_energy_with_spin_orbit_eV_per_atom": -0.565, "band_gap_with_spin_orbit_eV": 0.0, "states_at_fermi_level_with_spin_orbit_per_eV_per_atom": 0.23, "dimensions_of_bonding": 3, "is_polar": false, "nearest_neighbours_Å": {"Ag–Sn": 2.78, "Ca–Ag": 3.19, "Ca–Sn": 3.2}, "neighbours": {"Ca1": "6 Sn at 3.20 Å, 6 Ag at 3.47 Å and 2 Ca at 3.66 Å", "Ca2": "6 Ag (3 at 3.19 and 3 at 3.34 Å), 6 Sn (3 at 3.34 and 3 at 3.47 Å) and 2 Ca at 3.66 and 3.72 Å", "Ag1": "3 Sn at 2.78 Å and 6 Ca at 3.34 Å", "Ag2": "4 Sn (3 at 2.82 and 1 at 3.43 Å) and 6 Ca (3 at 3.19 and 3 at 3.47 Å)", "Sn1": "5 Ag (3 at 2.78 and 2 at 3.43 Å) and 6 Ca at 3.34 Å", "Sn2": "3 Ag at 2.82 Å, 1 Sn at 3.17 Å and 6 Ca (3 at 3.20 and 3 at 3.47 Å)"}, "lowest_mixture_of_other_formulas": [{"formula": "Ca2AgSn2", "space_group": "C2/m", "share_of_atoms": 0.833, "formation_energy_eV_per_atom": -0.63, "structure_is_from": "Alexandria"}, {"formula": "Ag", "share_of_atoms": 0.167}], "energy_above_that_mixture_meV_per_atom": -39}, "structure": {"cell": {"a": 4.809, "c": 11.035}, "sites": [["Ca", "1a", 0, 0, 0], ["Ca", "2g", 0, 0, 0.3317], ["Ag", "1d", "1/3", "2/3", 0.5], ["Ag", "2i", "2/3", "1/3", 0.1889], ["Sn", "1f", "2/3", "1/3", 0.5], ["Sn", "2h", "1/3", "2/3", 0.1436]], "relaxed_in": "r²SCAN", "before_relaxation": {"source": "a calculated one, made by putting other elements into a structure from the Materials Project or the Crystallography Open Database and relaxing it with the learned potential PET-OMat", "space_group": "P-6m2", "cell": {"a": 4.862, "c": 10.99}, "sites": [["Ca", "1a", 0, 0, 0], ["Ca", "2g", 0, 0, 0.332], ["Ag", "1d", "1/3", "2/3", 0.5], ["Ag", "2i", "2/3", "1/3", 0.189], ["Sn", "1f", "2/3", "1/3", 0.5], ["Sn", "2h", "1/3", "2/3", 0.1453]]}}, "notes_on_the_results": {"notes": ["Another structure of this formula, one built by analogy with a form of CaCuSn, in space group Imm2, lies 2 meV per atom below the crystal, which counts as a tie, and has nearly the same volume.", "The relaxed crystal is itself among the listed phases, one built by analogy with a form of CaAgPb.", "No lower state came from starting with parallel spins."]}, "run_times": {"relaxation_and_ground_state": ["r²SCAN single point, 3 runs (9 atoms): from 13 s (256 k-points, light settings) to 26 s (256 k-points, spin-polarised, light settings) on 4 vCPUs (Intel Xeon), summing to 54 s.", "r²SCAN single point, 2 runs (9 atoms): 6 s (256 k-points, spin-polarised, light settings) and 7 s (500 k-points) on 16 vCPUs (AMD EPYC).", "r²SCAN relaxation (9 atoms, 256 k-points, 6 steps): 21 s on 4 vCPUs (AMD EPYC 9R45).", "r²SCAN single point with band energies (9 atoms, 256 k-points, bands at 104 k-points): 29 s on 4 vCPUs (AMD EPYC 9R45).", "r²SCAN single point with density of states (9 atoms, 108 k-points, 864-point k-mesh for the density of states): 26 s on 4 vCPUs (Intel Xeon 6975P-C).", "r²SCAN+SOC single point with density of states (9 atoms, 108 k-points, 864-point k-mesh for the density of states): 22 s on 16 vCPUs (AMD EPYC).", "Together these used 18 vCPU-minutes."]}}